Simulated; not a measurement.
{"formula": "SrVO3", "space_group": "I4/mcm", "property": "band gap", "method": {"name": "HSE06, without phonons or spin–orbit coupling", "program": "dft", "known_error": "In our tests on seven magnetic oxides of Ti or V, HSE06's gap was 0.9 to 2.2 eV wider than the measured one."}, "notes": ["Whether the gap is direct is judged in the zone of the magnetic cell, which is twice as large as the crystal's primitive cell and folds its bands.", "HSE06 can hold up moments and open a false gap in a compound that is really a metal, as many with one d electron or a mixed valence are.", "The remaining notes are on the crystal's structure and ground state.", "r²SCAN+U can choose the wrong magnetic order, or give one to a crystal that really has none.", "A U can give moments to a compound with one d electron that really has none, as it does the metal SrVO₃, and VO₂, whose ions really pair.", "With a U, an order of the d orbitals can distort a crystal far more than it really does."], "structure": {"cell": {"a": 5.403, "c": 7.871}, "sites": [["Sr", "4a", 0, 0, 0.25], ["V", "4d", 0, 0.5, 0], ["O", "4b", 0, 0.5, 0.25], ["O", "8h", 0.2416, 0.7416, 0]], "relaxed_in": "r²SCAN+U (U = 1 eV on V)", "starting_structure": "a calculated one from the Open Quantum Materials Database"}, "values": {"band_gap_eV": 1.47, "gap_type": "direct", "least_direct_gap_eV": 1.47, "sizes_of_the_largest_moments_within_atomic_spheres_μB": {"V": 0.76}}, "ground_state": {"method": "r²SCAN+U", "program": "dft", "energy_above_hull_meV_per_atom": 0, "band_gap_eV": 0.09, "magnetic_order": "antiferromagnetic"}, "notes_on_the_results": {"notes": ["The remaining notes are on the crystal's structure and ground state.", "The crystal's relaxation began in space group C2/m with 10 atoms in the primitive cell, and ended within 0.03 Å of the higher symmetry of space group I4/mcm."]}, "run_times": {"this_property": ["HSE06 single point with band energies, 2 runs (20 atoms, 32 k-points, spin-polarised): 58 s (bands at 2 k-points) and 80 s (bands at 5 k-points) on 16 vCPUs (AMD EPYC)."]}}